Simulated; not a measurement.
{"formula": "YSc3Fe8", "space_group": "R3m", "property": "orbital make-up of the electronic states", "method": {"name": "r²SCAN, with Löwdin's projections of the states", "program": "our DFT code", "known_error": "In our tests on 61 crystals, our DFT code and VASP agreed within 0.05 eV on a centre and 1 point on a share nine times in ten, but another choice of orbitals often changes a share by 10 to 60% of itself, and typically moves a centre by 0.1 eV, or by 0.3 for an early metal's d and 0.7 for a metal's p."}, "notes": ["Our DFT code projects the states on free atoms' orbitals, made orthogonal by Löwdin's method, and our own script averages over energy, so counts and shares are approximate.", "A shell's centre is the mean energy of the middle 80% of its filled states, over all its element's atoms, and its marks are the means around their 10% and 90% points. Its count includes its share of the bonds, so a formally empty shell has one too.", "Energies are from the Fermi level, and states are counted down to −12 eV, or −17 for Y 4d and Sc 3d. A shell may have gaps between its marks, so its centre is a mean and needn't be a level. Weight in a distant band can pull a mark far out, and the centre too.", "Densities of states are of both spins, and are converged to about 5%, except beside narrow peaks and in dips. Those at the Fermi level are averaged over about 0.1 eV, so beside a steep edge they take in its tail.", "The rest of the states lies in shells that aren't named, such as most elements' outer s, or in no orbital, as between the atoms. Most metals' empty p shells aren't projected on, so their neighbours' counts and shares take in part of that weight.", "The d shells of Y and Sc are wide enough to take in part of the neighbours' states, so their weight in the filled states and at the Fermi level can be too high.", "The remaining notes are on the crystal's structure and ground state.", "r²SCAN puts the magnetic metals Cr, Fe and Co too low in energy beside many of their compounds, so one that has been made can seem unstable, most of all where that element is among its competing phases.", "r²SCAN can give a metal moments that are too large, or that the real one lacks, and can choose the wrong order."], "structure": {"cell": {"a": 5.037, "c": 24.726}, "sites": [["Y", "3a", 0, 0, 0], ["Sc", "3a", 0, 0, 0.1264], ["Sc", "3a", 0, 0, 0.4997], ["Sc", "3a", 0, 0, 0.6228], ["Fe", "3a", 0, 0, 0.312], ["Fe", "3a", 0, 0, 0.8126], ["Fe", "9b", 0.1659, 0.8341, 0.3975], ["Fe", "9b", 0.1674, 0.8326, 0.8941]], "relaxed_in": "r²SCAN", "starting_structure": "a calculated one from the Alexandria database"}, "values": {"filled_shells": {"Y 4d": {"electrons_per_atom": 2.5, "centre_eV": -1.81, "lower_mark_eV": -3.9, "upper_mark_eV": -0.3}, "Sc 3d": {"electrons_per_atom": 2.0, "centre_eV": -1.37, "lower_mark_eV": -3.5, "upper_mark_eV": -0.2}, "Fe 3d": {"electrons_per_atom": 6.8, "centre_eV": -1.97, "lower_mark_eV": -3.5, "upper_mark_eV": -0.4}}, "states_at_the_fermi_level_per_eV_per_atom": 0.85, "mean_states_per_eV_per_atom_in_ranges_from_the_fermi_level": {"−1.5 to 0 eV": 1.5, "−0.3 to 0 eV": 1.48, "0 to 0.3 eV": 0.39, "0 to 1.5 eV": 0.51}, "shares_at_the_fermi_level_percent": {"Fe 3d": 51, "Sc 3d": 23, "Y 4d": 5, "the rest": 21}, "states_at_the_fermi_level_per_eV_per_atom_of_its_element": {"Y 4d": 0.56, "Sc 3d": 0.78, "Fe 3d": 0.65}}, "ground_state": {"method": "r²SCAN", "program": "our DFT code", "energy_above_hull_meV_per_atom": 24, "magnetic_order": "ferrimagnetic"}, "notes_on_the_results": {"notes": ["Within 1.5 eV of the Fermi level the density of states, per eV and atom and averaged over about 0.1 eV, is highest (2.36) at −0.50 eV. It stays above half of that from −1.03 to −0.03 eV. Within 1.5 eV of the Fermi level it is lowest (0.22) at +0.30 eV."]}, "run_times": {"this_property": ["Our DFT code, r²SCAN single point with density of states (12 atoms, 8×8×8 k-mesh, 15×15×15 k-mesh for the density of states, spin-polarised): 2.1 min on 16 vCPUs (AMD EPYC)."]}}